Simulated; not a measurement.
{"formula": "Ba3Pb2BiO9", "space_group": "P-1", "property": "electric field gradients and quadrupole couplings", "method": {"name": "r²SCAN", "program": "dft", "known_error": "In our tests on 74 crystals, 83 quadrupole couplings of various elements lay typically 10% from the measured ones, and within 25% four times in five, though small ones can be far off."}, "notes": ["The gradients are for atoms at rest. Vzz is the tensor's principal value of largest size. A coupling is the size of eQVzz/h, for the isotope's tabulated quadrupole moment Q (Stone, IAEA, INDC(NDS)-0833, 2021, and for Bi arXiv:2503.19488). A site's number counts its element's sites in the structure's order. The gradients are calculated with harder PAW data than usual, which can change the gradients at elements other than Bi by about a tenth.", "Spin–orbit coupling is left out, which can move the gradients at and beside Pb and Bi. In our tests it moved some heavy elements' by next to nothing, and Bi's in Bi₂Se₃ by over half."], "caution": "Some of these results are doubtful; see the notes after them.", "values": {"sites": {"Ba1": {"Vzz_1e21_V_per_m2": -4.84, "asymmetry": 0.19, "isotope": "137Ba", "quadrupole_coupling_size_MHz": 27.6, "highest_NQR_line_MHz": 13.9}, "Ba2": {"Vzz_1e21_V_per_m2": -4.98, "asymmetry": 0.42, "isotope": "137Ba", "quadrupole_coupling_size_MHz": 28.4, "highest_NQR_line_MHz": 14.6}, "Ba3": {"Vzz_1e21_V_per_m2": -5.37, "asymmetry": 0.56, "isotope": "137Ba", "quadrupole_coupling_size_MHz": 30.6, "highest_NQR_line_MHz": 16.1}, "Pb1": {"Vzz_1e21_V_per_m2": 11.6, "asymmetry": 0.04}, "Pb2": {"Vzz_1e21_V_per_m2": 1.71, "asymmetry": 0.7}, "Pb3": {"Vzz_1e21_V_per_m2": -5.24, "asymmetry": 0.11}, "Bi": {"Vzz_1e21_V_per_m2": -1.03, "asymmetry": 0.95, "Vzz_axis": "at 47° to its shortest bond (to O)", "isotope": "209Bi", "quadrupole_coupling_size_MHz": 10.5, "highest_NQR_line_MHz": 1.62}, "O1": {"Vzz_1e21_V_per_m2": 13.1, "asymmetry": 0.02, "isotope": "17O", "quadrupole_coupling_size_MHz": 8.13, "highest_NQR_line_MHz": 2.44}, "O2": {"Vzz_1e21_V_per_m2": 12.9, "asymmetry": 0.01, "isotope": "17O", "quadrupole_coupling_size_MHz": 7.96, "highest_NQR_line_MHz": 2.39}, "O3": {"Vzz_1e21_V_per_m2": 13.2, "asymmetry": 0.02, "isotope": "17O", "quadrupole_coupling_size_MHz": 8.14, "highest_NQR_line_MHz": 2.44}, "O4": {"Vzz_1e21_V_per_m2": 12.7, "asymmetry": 0.02, "isotope": "17O", "quadrupole_coupling_size_MHz": 7.86, "highest_NQR_line_MHz": 2.36}, "O5": {"Vzz_1e21_V_per_m2": 13.5, "asymmetry": 0.01, "isotope": "17O", "quadrupole_coupling_size_MHz": 8.34, "highest_NQR_line_MHz": 2.5}, "O6": {"Vzz_1e21_V_per_m2": 12.8, "asymmetry": 0.02, "isotope": "17O", "quadrupole_coupling_size_MHz": 7.91, "highest_NQR_line_MHz": 2.37}, "O7": {"Vzz_1e21_V_per_m2": 13.2, "asymmetry": 0.02, "isotope": "17O", "quadrupole_coupling_size_MHz": 8.16, "highest_NQR_line_MHz": 2.45}, "O8": {"Vzz_1e21_V_per_m2": 13.1, "asymmetry": 0.02, "isotope": "17O", "quadrupole_coupling_size_MHz": 8.1, "highest_NQR_line_MHz": 2.43}, "O9": {"Vzz_1e21_V_per_m2": 13.1, "asymmetry": 0.02, "isotope": "17O", "quadrupole_coupling_size_MHz": 8.12, "highest_NQR_line_MHz": 2.44}}}, "structure": {"cell": {"a": 6.084, "b": 6.086, "c": 13.67, "alpha": 77.36, "beta": 77.33, "gamma": 89.84}, "sites": [["Ba", "2i", 0.0795, 0.5803, 0.8365], ["Ba", "2i", 0.2522, 0.7521, 0.4993], ["Ba", "2i", 0.4152, 0.9138, 0.1649], ["Pb", "1a", 0, 0, 0], ["Pb", "1e", 0.5, 0.5, 0], ["Pb", "2i", 0.3338, 0.3337, 0.3325], ["Bi", "2i", 0.1663, 0.1668, 0.6666], ["O", "2i", 0.0392, 0.5449, 0.3487], ["O", "2i", 0.0613, 0.1086, 0.8307], ["O", "2i", 0.1161, 0.0437, 0.3347], ["O", "2i", 0.211, 0.288, -0.0002], ["O", "2i", 0.2715, 0.2265, 0.5012], ["O", "2i", 0.2936, 0.7948, 0.9862], ["O", "2i", 0.3717, 0.8779, 0.6796], ["O", "2i", 0.3911, 0.4417, 0.1669], ["O", "2i", 0.4496, 0.3784, 0.6658]], "relaxed_in": "r²SCAN", "starting_structure": "a calculated one from the Materials Project"}, "ground_state": {"method": "r²SCAN", "program": "dft", "energy_above_hull_meV_per_atom": 0, "magnetic_order": "none"}, "notes_on_the_results": {"notes": ["At Bi, a coarser mesh of k-points changes the gradient by 23%.", "By Löwdin's projections, Bi's p orbital along the axis of Vzz holds 0.56 electrons, and the two across it 0.56 each on average. These counts move charge from anions to cations, so they compare only between sites with like neighbours, and to about 0.03 electron. In our tests an imbalance of under 0.2 electron followed the gradient poorly.", "At Ba1, Ba2, Ba3, Pb1, Pb2, Pb3, O1, O2, O3, O4, O5, O6, O7, O8 and O9, a coarser mesh of k-points may change the gradient by up to a quarter, or by 0.04 × 10²¹ V/m² where it is small.", "Where the asymmetry is near 1, Vzz's sign and axis say little.", "The remaining notes are on the crystal's structure and ground state.", "By the formula's charges, its Bi has a partly filled s shell, so in the real crystal those ions may split into two valences and open a gap. In our tests BaBiO₃, SrBiO₃ and BiO₂ were metals with one Bi site, but had gaps in lower forms with two."]}, "run_times": {"this_property": ["r²SCAN single point with electric field gradients, 2 runs (30 atoms, 800 eV cutoff): 2.4 min (140 k-points) and 5.5 min (256 k-points) on 16 vCPUs (Intel Xeon).", "r²SCAN single point (30 atoms, 210 k-points): 2.1 min on 16 vCPUs (Intel Xeon).", "Together these used 2.6 vCPU-hours."]}}